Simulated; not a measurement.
{"material": "amorphous Si₆₅Mg₃₅ oxynitride with 56% N", "family": "silicate glasses and oxynitrides", "design": {"base": "Si", "second": "Mg", "second_percent": 35, "third": null, "third_percent": 0, "fourth": null, "fourth_percent": 0, "nitrogen": 56}, "nominal_atomic_percent": {"Mg": 15.29, "N": 31.54, "O": 24.78, "Si": 28.4}, "method": "One cell of this glass, which learned potentials quenched from the melt and DFT then relaxed. One cell's values scatter about the glass's. Springs kept the hot anions from pairing. So fast a quench leaves more disorder than a real glass has, and the composition may really crystallise or unmix. VASP then calculated the cells in r²SCAN+rVV10 at one k-point, without spin. A cell counts as relaxed if no force is over 0.15 eV/Å. A learned potential proposes how the ions follow a strain or a field, and directions in which it slides are pinned. That can leave one cell's modulus a fifth too high. The moduli are Voigt's averages, an upper bound. Neighbours are counted within 1.32 times the cation's usual distance to its three nearest anions, and their means are over the cations. The mean bond length averages each kind of bond's median. The formation energy is from the elements' crystals and molecules, whose runs had their own cutoff and k-meshes, with no correction. The electrons' responses are plain r²SCAN's. The spectrum is of independent electrons on a finer mesh, with the empty bands raised by HSE06's shift. Tauc's line is fitted where α is 30,000 to 200,000 per cm, and no gap is given where it ends well below the cells' lowest transitions. The index is at 633 nm, from ε∞ in a finite field, with that spectrum's dispersion.", "check_against_measurements": {"summary": "Against measurements on dense films and bulk glasses of oxides and oxynitrides, this method's mean error, and its root-mean-square error in a change, were: density 1% low and 5% (45 cases); Young's modulus 18% low and 21% (29 cases); index 1% high and 3% (34 cases); dielectric constant κ 3% low and 37% (76 cases); Tauc gap 13% low and 23% (31 cases, and 1 with no value). Over amorphous materials of all sorts, they were 1% high and 2% for 50 bond lengths, and 1% high and 13% for 53 coordination numbers. No formation energy or thermal conductivity was compared.", "properties": {"density": {"bar": "met", "least_change_taken_as_resolved": "12%"}, "Young's modulus": {"bar": "missed, with an error in a change of 21% (23% among films), against a bar of 11% and 64% for predicting no change", "least_change_taken_as_resolved": "26%"}, "refractive index": {"bar": "missed, with an error in a change of 4.1% among films, against a bar of 3.5% and 19% for predicting no change", "least_change_taken_as_resolved": "7%"}, "dielectric constant κ": {"bar": "missed, with an error in a change of 37% (45% among films), against a bar of 15% and 90% for predicting no change", "least_change_taken_as_resolved": "57%"}, "Tauc gap": {"bar": "missed, with an error in a change of 23%, against a bar of 9% and 39% for predicting no change", "least_change_taken_as_resolved": "26%"}, "mean bond length": {"bar": "missed, with an error in a change of 2.7% among films, against a bar of 2% and 22% for predicting no change", "least_change_taken_as_resolved": "4%"}, "mean coordination number": {"bar": "missed, with an error in a change of 13% (15% among films), against a bar of 10% and 69% for predicting no change", "least_change_taken_as_resolved": "17%"}}}, "atoms_in_the_cell": {"Mg": 15, "N": 30, "O": 24, "Si": 27}, "density_g_per_cm3": 2.897, "youngs_modulus_gpa": 170.026, "mean_coordination": 4.214, "mean_bond_length_angstrom": 1.853, "formation_energy_ev_per_atom": -1.922, "static_dielectric_constant": 8.367, "refractive_index": 1.828, "tauc_gap_ev": 5.021, "bulk_modulus_gpa": 114.84, "shear_modulus_gpa": 67.834, "electronic_dielectric_constant": 3.262, "hse06_gap_between_levels_at_gamma_ev": 3.762, "failures": [], "structure_from_the_learned_potential": {"cubic_cell_side_angstrom": 10.36, "positions_angstrom": {"Mg": [[8.597, 0.971, 1.531], [6.691, 5.323, 4.217], [5.151, 6.769, 7.018], [0.495, 10.019, 5.155], [0.91, 1.234, 2.44], [2.885, 1.482, 5.037], [7.947, 6.199, 9.296], [7.452, 6.279, 1.756], [5.048, 5.254, 1.042], [1.716, 7.986, 7.766], [0.024, 4.942, 8.791], [5.393, 0.419, 6.223], [2.737, 4.316, 9.573], [7.236, 9.26, 4.45], [1.951, 7.923, 3.351]], "N": [[4.903, 5.183, 5.774], [3.495, 4.671, 3.126], [0.156, 7.085, 2.502], [10.082, 5.966, 5.112], [8.834, 2.757, 5.955], [0.47, 0.887, 0.407], [3.736, 7.316, 4.377], [9.918, 1.623, 8.243], [4.463, 0.769, 7.99], [5.663, 6.188, 2.683], [2.139, 4.869, 5.099], [0.223, 8.618, 0.653], [1.936, 6.46, 0.007], [6.524, 7.331, 8.396], [8.493, 9.433, 2.539], [4.12, 1.295, 0.071], [9.236, 2.096, 3.145], [4.586, 2.41, 5.326], [0.525, 4.37, 2.762], [7.117, 7.923, 0.642], [8.511, 5.002, 2.821], [5.76, 8.99, 2.981], [8.974, 2.953, 0.564], [4.082, 3.585, 8.129], [5.195, 2.266, 2.451], [6.268, 2.504, 9.921], [8.362, 4.245, 8.52], [2.396, 2.376, 3.122], [2.662, 9.187, 9.8], [6.906, 0.96, 4.582]], "O": [[6.936, 3.359, 4.184], [3.611, 7.952, 7.074], [6.951, 5.002, 0.267], [4.538, 6.912, 10.173], [1.626, 8.485, 5.55], [3.401, 7.924, 1.906], [8.728, 7.517, 7.059], [6.507, 9.037, 6.346], [6.75, 0.397, 1.157], [8.141, 9.666, 8.47], [0.985, 3.487, 9.664], [0.754, 9.67, 3.168], [7.779, 7.261, 4.557], [9.641, 6.111, 10.246], [3.722, 10.017, 5.223], [7.717, 5.261, 6.122], [0.538, 3.873, 6.983], [1.034, 1.51, 5.771], [9.362, 10.118, 6.269], [0.46, 9.5, 8.47], [5.236, 9.314, 9.813], [3.754, 3.823, 0.77], [6.394, 3.191, 7.011], [1.054, 6.175, 7.5]], "Si": [[7.44, 8.498, 7.538], [8.134, 2.172, 4.495], [0.996, 9.766, 10.06], [0.444, 6.904, 0.674], [10.324, 2.357, 6.684], [9.959, 5.694, 3.386], [10.33, 2.252, 9.851], [5.759, 2.162, 4.107], [5.596, 1.569, 0.899], [3.711, 5.519, 4.614], [4.749, 2.203, 8.941], [5.907, 7.882, 9.864], [7.862, 3.823, 6.952], [4.023, 10.288, 9.396], [4.841, 7.603, 2.965], [4.845, 3.616, 6.561], [3.096, 7.648, 0.293], [0.909, 5.276, 6.161], [3.274, 8.52, 5.589], [9.344, 3.591, 2.275], [9.988, 8.783, 2.262], [8.617, 6.585, 5.724], [1.95, 4.002, 3.582], [3.739, 3.172, 2.272], [7.589, 3.613, 9.954], [6.938, 9.172, 1.802], [9.497, 10.343, 7.84]]}}, "structure_relaxed_by_dft": {"cubic_cell_side_angstrom": 10.337, "positions_angstrom": {"Mg": [[8.596, 0.965, 1.522], [6.686, 5.314, 4.221], [5.131, 6.729, 7.025], [0.481, 10.0, 5.139], [0.913, 1.212, 2.434], [2.878, 1.477, 5.029], [7.932, 6.195, 9.301], [7.423, 6.262, 1.764], [5.025, 5.234, 1.055], [1.692, 7.992, 7.703], [0.022, 4.931, 8.767], [5.383, 0.423, 6.202], [2.727, 4.333, 9.557], [7.219, 9.241, 4.44], [1.94, 7.908, 3.356]], "N": [[4.909, 5.176, 5.746], [3.498, 4.639, 3.105], [0.159, 7.06, 2.507], [10.07, 5.954, 5.114], [8.817, 2.762, 5.942], [0.452, 0.874, 0.409], [3.715, 7.311, 4.364], [9.901, 1.62, 8.223], [4.437, 0.776, 7.956], [5.637, 6.179, 2.698], [2.155, 4.862, 5.086], [0.237, 8.581, 0.651], [1.95, 6.41, 0.034], [6.508, 7.308, 8.379], [8.48, 9.416, 2.532], [4.107, 1.283, 0.066], [9.221, 2.08, 3.139], [4.574, 2.413, 5.307], [0.52, 4.353, 2.775], [7.109, 7.9, 0.639], [8.48, 4.987, 2.829], [5.741, 8.989, 2.967], [8.943, 2.939, 0.565], [4.062, 3.595, 8.104], [5.194, 2.25, 2.436], [6.251, 2.494, 9.88], [8.343, 4.241, 8.502], [2.394, 2.357, 3.105], [2.648, 9.157, 9.758], [6.888, 0.956, 4.581]], "O": [[6.923, 3.354, 4.17], [3.608, 7.926, 7.068], [6.925, 4.986, 0.275], [4.528, 6.891, 10.151], [1.617, 8.482, 5.57], [3.384, 7.926, 1.9], [8.717, 7.514, 7.057], [6.479, 9.018, 6.328], [6.751, 0.398, 1.143], [8.1, 9.661, 8.456], [0.982, 3.484, 9.655], [0.76, 9.637, 3.169], [7.788, 7.266, 4.541], [9.627, 6.079, 10.237], [3.72, 9.996, 5.206], [7.7, 5.263, 6.111], [0.548, 3.866, 6.974], [1.03, 1.506, 5.748], [9.318, 10.115, 6.244], [0.435, 9.468, 8.443], [5.229, 9.296, 9.782], [3.751, 3.796, 0.75], [6.375, 3.183, 6.995], [1.068, 6.166, 7.492]], "Si": [[7.411, 8.481, 7.524], [8.119, 2.162, 4.485], [0.987, 9.735, 10.03], [0.459, 6.868, 0.684], [10.304, 2.353, 6.67], [9.93, 5.678, 3.392], [10.302, 2.247, 9.834], [5.746, 2.158, 4.095], [5.59, 1.56, 0.883], [3.724, 5.509, 4.577], [4.725, 2.208, 8.913], [5.891, 7.861, 9.843], [7.843, 3.82, 6.936], [4.01, 10.261, 9.358], [4.822, 7.605, 2.957], [4.829, 3.617, 6.536], [3.085, 7.628, 0.288], [0.927, 5.265, 6.149], [3.274, 8.501, 5.583], [9.319, 3.58, 2.277], [9.968, 8.756, 2.254], [8.611, 6.583, 5.719], [1.954, 3.984, 3.573], [3.73, 3.139, 2.252], [7.567, 3.604, 9.93], [6.928, 9.153, 1.793], [9.457, 10.328, 7.821]]}}, "run_times": ["melt and quench on the learned potential PET-MAD-S 1.6 (with VASP's single points, to correct its pressure), 6 runs (96 to 101 atoms): 7,048 to 7,451 s each on 4 vCPUs (AMD EPYC).", "r²SCAN+rVV10 relaxation in VASP, 6 runs (96 to 101 atoms): 152 to 350 s each on 16 vCPUs (AMD EPYC, Intel Xeon).", "r²SCAN response to a field in VASP, 4 runs (96 to 101 atoms): 487 to 848 s each on 16 vCPUs (AMD EPYC, Intel Xeon).", "r²SCAN+rVV10 force constants in VASP, 4 runs (96 to 101 atoms): 310 to 475 s each on 16 vCPUs (AMD EPYC, Intel Xeon).", "r²SCAN+rVV10 elastic constants in VASP, 6 runs (96 to 101 atoms): 675 to 917 s each on 16 vCPUs (AMD EPYC).", "HSE06 levels in VASP, 4 runs (96 to 101 atoms): 92 to 132 s each on 16 vCPUs (AMD EPYC).", "r²SCAN optical spectrum in VASP, 4 runs (96 to 101 atoms): 330 to 480 s each on 16 vCPUs (AMD EPYC)."]}